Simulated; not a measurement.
{"formula": "SrO", "space_group": "Fm-3m", "property": "phonon-limited carrier mobility", "of": {"carriers": "holes"}, "method": {"name": "Iterated Boltzmann equation with all phonons and electron–phonon matrix elements in PBEsol at the structure given, dipoles and quadrupoles included, on bands that our own script fitted to HSE06's, with spin–orbit coupling in the bands but not in the permittivities", "program": "ABINIT 10.8.3, and our DFT code for HSE06's bands"}, "notes": ["The remaining notes are on the crystal's structure and ground state.", "The gap in r²SCAN is typically 20 to 30% too narrow, by our tests."], "caution": "Some of these results are doubtful; see the notes after them.", "structure": {"cell": {"a": 5.16}, "sites": [["Sr", "4a", 0, 0, 0], ["O", "4b", 0.5, 0.5, 0.5]], "relaxed_in": "r²SCAN", "starting_structure": "a measured one from the Crystallography Open Database"}, "values": {"drift_mobility_300K_cm2_per_V_s": 8.1, "weighted_mobility_300K_cm2_per_V_s": 45, "diffusion_coefficient_300K_cm2_per_s": 0.21, "momentum_relaxation_time_300K_fs": 7.8, "acoustic_branches_share_of_resistance_to_nearest_5_percent": 10, "conductivity_mass_300K_in_electron_masses": 1.7, "density_of_states_mass_of_all_valleys_300K_in_electron_masses": 3.1, "effective_density_of_states_300K_1e19_per_cm3": 14, "modelled_seebeck_coefficient_at_1e18_per_cm3_300K_microvolt_per_K": 620, "modelled_highest_power_factor_300K_microwatt_per_cm_K2": 7.4, "electronic_permittivity": 3.4, "static_permittivity": 20.9, "highest_phonon_energy_meV": 58}, "measured": ["The measured static permittivity is 13.3, at 273 K, by dielectric measurement at 2 MHz (quoted by Young and Frederikse, Journal of Physical and Chemical Reference Data, 1973).", "The measured electronic permittivity is 3.46 (quoted on the web site homepages.ucl.ac.uk).", "A static permittivity can change greatly with temperature where a phonon is soft."], "ground_state": {"method": "r²SCAN", "program": "our DFT code", "energy_above_hull_meV_per_atom": 0, "magnetic_order": "none"}, "notes_on_the_results": {"notes": ["The power factor isn't converged with the carriers' mesh of wavevectors.", "Of the holes, 92% lie in one valley at Γ and 8% in three valleys at X (76 meV further from the gap). HSE06 can misplace one valley against another by 0.1 eV, which could change the mobility severalfold. The band nearest the gap holds 85% of the holes, and the next bands hold the rest.", "The permittivities are PBEsol's, with its gap widened by 1.58 eV, as much as HSE06 widens it between PBEsol's edges. 1/ε∞ − 1/ε₀, together with the polar phonons' energy, sets how strongly those of long wavelength scatter. At shorter wavelengths the scattering keeps more of PBEsol's own screening.", "The Seebeck coefficient and the power factor are from a model with these carriers alone, in which the conductivity is a power of the energy, fitted to the Boltzmann equation's solution. The power factor is the highest within the doping that the model covers, at about 3 × 10²⁰ per cm³. The model leaves out scattering by dopants, screening by their carriers, and phonon drag. In our tests on 19 samples of seven crystals, within the doping that it covers, it gave 0.3 to 1.4 times the measured Seebeck coefficients, and typically 0.8 times. It gave 1.2 to 6 times four measured power factors. Whether a crystal with so wide a gap can be doped that far isn't calculated. With a third as many wavevectors the power factor is 36% higher, so it isn't converged and is probably too high.", "With PBEsol's own bands (conductivity mass 1.8 mₑ) and electronic permittivity (3.8), the mobility would be about the same. With a third as many wavevectors for the carriers, the mobility is 2% higher.", "The holes are scattered so strongly that they may be trapped as polarons and hop. Their mobility would then be far lower than this.", "So large a static permittivity rests on soft harmonic phonons, in a functional that didn't relax the structure, and may be far off. Seven such crystals got 0.5 to 4.7 times their measured values, and typically 1.2 times.", "The power factor's model takes all the valleys as one band. Where some lie a little further from the gap, as here, that can leave it too low, by as much as half.", "The remaining notes are on the crystal's structure and ground state.", "Learned potentials relaxed some other structures of this formula and put them higher, and DFT didn't calculate them, so one may still be lower."], "on_the_method": {"known_error": "It leaves out defects, dopants, polarons and two-phonon scattering, and our tests, in which ten mobilities came out 0.7 to 3.2 times those measured, had no carriers as slow as these."}}, "run_times": {"this_property": ["ABINIT, PBEsol search for band valleys with its ground state (2 atoms, bands with spin–orbit coupling): 2.0 min on 32 vCPUs (AMD EPYC).", "ABINIT, PBEsol DFPT electron–phonon coupling with its ground state and iterative Boltzmann mobilities (2 atoms, 5×5×5 q-mesh, k-meshes up to 30×30×30 near the band edge, bands with spin–orbit coupling): 26 min on 32 vCPUs (AMD EPYC)."]}}